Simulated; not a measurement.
{"formula": "La2CoN3", "space_group": "Immm", "property": "electric field gradients and quadrupole couplings", "method": {"name": "r²SCAN", "program": "dft", "known_error": "In our tests on 74 crystals, none a known magnet or with a U, 83 quadrupole couplings lay typically 10% from the measured ones, but small ones can be far off, and in four salts with nearly degenerate d orbitals Fe's Mössbauer splittings were mostly 1.6 to 3 times too large."}, "notes": ["The gradients are for atoms at rest. Vzz is the tensor's principal value of largest size. A coupling is the size of eQVzz/h, for the isotope's tabulated quadrupole moment Q (Stone, IAEA, INDC(NDS)-0833, 2021). A site's number counts its element's sites in the structure's order.", "The gradients are those of the magnetic state, whose order, uneven filling of the orbitals or slight distortion can give a site a gradient or an asymmetry that the structure's symmetry forbids. Where it makes a site's atoms differ, the largest is given. An NQR line leaves out the hyperfine field of that order, which would split it.", "The remaining notes are on the crystal's structure and ground state.", "r²SCAN can give a metal moments that are too large, or that the real one lacks, and can choose the wrong order."], "caution": "Some of these results are doubtful; see the notes after them.", "values": {"sites": {"La": {"Vzz_1e21_V_per_m2": -6.05, "asymmetry": 0.13, "isotope": "139La", "quadrupole_coupling_size_MHz": 30.2, "highest_NQR_line_MHz": 6.45}, "Co": {"Vzz_1e21_V_per_m2": -4.93, "asymmetry": 0.3, "Vzz_axis": "along b (towards a neighbouring N)", "isotope": "59Co", "quadrupole_coupling_size_MHz": 50.1, "highest_NQR_line_MHz": 10.6}, "N1": {"Vzz_1e21_V_per_m2": 3.31, "asymmetry": 0.56, "isotope": "14N", "quadrupole_coupling_size_MHz": 1.63, "highest_NQR_line_MHz": 1.46}, "N2": {"Vzz_1e21_V_per_m2": -2.61, "asymmetry": 0.79, "isotope": "14N", "quadrupole_coupling_size_MHz": 1.29, "highest_NQR_line_MHz": 1.22}}}, "structure": {"cell": {"a": 3.68, "b": 3.819, "c": 12.615}, "sites": [["La", "4i", 0, 0, 0.3543], ["Co", "2a", 0, 0, 0], ["N", "2d", 0.5, 0, 0.5], ["N", "4i", 0, 0, 0.155]], "relaxed_in": "r²SCAN", "starting_structure": "a calculated one from the Open Quantum Materials Database"}, "ground_state": {"method": "r²SCAN", "program": "dft", "energy_above_hull_meV_per_atom": 0, "magnetic_order": "ferromagnetic"}, "notes_on_the_results": {"notes": ["By Löwdin's projections, Co's d orbitals hold 7.42 electrons, and dxy + dx²−y² − (dxz + dyz)/2 − dz² is +0.04, with z along the axis of Vzz. These counts move charge from anions to cations, so they compare only between sites with like neighbours, and to about 0.03 electron. A positive imbalance makes Vzz more positive, but uneven p orbitals, which aren't counted, often outweigh it.", "At La, N1 and N2, a coarser mesh of k-points may change the gradient by up to a quarter, or by 0.04 × 10²¹ V/m² where it is small."]}, "run_times": {"this_property": ["r²SCAN single point with electric field gradients, 2 runs (6 atoms, spin-polarised): 34 s (2,304 k-points) and 57 s (4,608 k-points) on 16 vCPUs (AMD EPYC).", "r²SCAN single point (6 atoms, 1,600 k-points, spin-polarised): 36 s on 16 vCPUs (AMD EPYC).", "Together these used 34 vCPU-minutes."]}}